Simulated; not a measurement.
{"material": "amorphous SiO₂/largely crystalline HfO₂ with an oxide layer of 75% P and 25% Y", "family": "dipole layers between amorphous silica and largely crystalline hafnia", "design": {"dopant": "P", "codopant": "Y", "share": 25}, "added_cations_1e14_per_cm2": {"P": 5.44, "Y": 1.81}, "method": "Learned potentials made this structure. NEP89 quenched the two films, and PET-MAD relaxed them, and then, with every mass set to 25 u, melted the middle of the stack at 5000 K, held it at 3200 K for 4.5 ps, cooled it to 1400 K in 9 ps and then to 100 K, and relaxed it. r²SCAN at 500 eV (PAW, Γ point, dipole correction) then relaxed it for up to 12 steps, towards 0.12 eV/Å. Atoms tagged 0 stayed where the potentials put them, and those tagged 2 moved as one body. The undoped stacks' and crystalline oxides' values were calculated beforehand in the DFT code, with the same PAW files. A threshold shift is the vacuum step of a blank, which is the same stack with a layer of HfO₂, less this stack's. Each film's order is measured by the strongest Bragg peak of its outermost 12 cations, which is 1 in a perfect crystal. With only that many atoms, even a glass has a sizeable peak by chance. They are mostly atoms that are held during the melt, so either film can be less ordered nearer the layer. A cell counts only if a chain of bonds to oxygen joins the silica to the hafnia. By our own rule, a bond is within 1.25 times the sum of two covalent radii, or 3.1 Å for Ag, Cd, Hg, Tl, Pb, Bi and Po. This test wasn't applied to the blank's cells, or to those of the check against measurements. In trials with P alone, no chain of bonds joined the silica to the hafnia in 3 of 16 cells. The shift of such a cell is that of two separate faces with the oxide between them, and not of a bonded gate stack.", "check_against_measurements": "This method missed its check: for six elements, differences between mean shifts were 0.32 V off, where 0.25 was allowed and predicting no change gives 0.44. That supports a large change's direction, and not its size. The other quantities are unchecked. No measured shift was compared for P. Measured with Y alone, in other stacks: −0.14 V for 0.1 nm of its oxide, and −0.22 V for 0.7 nm (Zheng et al., IEEE Transactions on Electron Devices, 2022).", "limits": "There is no silicon channel, gate metal or fixed charge, and the layer was put at the interface by hand. The potentials have no explicit long-range electrostatics. PET-MAD's energies favour large dipoles more than r²SCAN's do, so it probably exaggerates differences between layers. The slab's free faces can set its gap. The melt's height is fixed by an assumed volume for each oxide, which the added thickness mostly repeats.", "zero_of_the_shifts": "The blank only adds HfO₂ to HfO₂, which should shift nothing, yet its vacuum step lies 0.26 ± 0.05 V from that of the stack with no layer, for an unknown cause. So the zero of these shifts is unsure by about that much, and those from the blank were mostly more negative than the measured ones.", "threshold_shift_of_all_cells_V": {"mean": -0.42, "standard_error": 0.111, "cells": 114, "mean_from_the_stack_with_no_layer": -0.139}, "r2SCAN": {"vacuum_step_hafnia_less_silica_eV": -0.711, "slab_gap_eV": 3.925, "highest_filled_state_shares": {"Si": 0.0, "O": 0.95, "Hf": 0.04, "P": 0.0, "Y": 0.01}, "lowest_empty_state_shares": {"Si": 0.0, "O": 0.38, "Hf": 0.61, "P": 0.01, "Y": 0.0}, "threshold_shift_V": -0.768, "largest_force_left_eV_per_angstrom": 1.096, "dopants": {"P": {"effective_coordination_number": 3.86, "oxygen_bond_angstrom": 1.53, "share_of_its_oxygens_on_Si": 0.23, "share_of_its_oxygens_on_Hf": 0.45}, "Y": {"effective_coordination_number": 4.56, "oxygen_bond_angstrom": 2.188, "share_of_its_oxygens_on_Si": 0.33, "share_of_its_oxygens_on_Hf": 0.22}}, "strongest_Bragg_peak_of_the_outermost": {"Hf": 1.0, "Si": 0.63}, "fewest_bonds_to_cut_to_part_the_films": 6, "Si_O_Si_bridges": 44, "oxygens_on_one_Si": 8, "O_O_bonds": 0}, "structure_from_the_learned_potentials": {"cell_angstrom": [10.5, 10.5, 30.0], "elements": "Si O Si O O O O O O Si O O Si O O O Si O O O Si O O O Si O O O O O Si O Si Si Si Si Si Si O O O O O Si Si O O O Si O O Si O Si Si O O Si O Si O O O O Si O O O O O Si O O Hf O O O O O O O O Hf Hf O Hf O O Hf O O O O O O O O O Hf Hf Hf Hf Hf Hf Hf O Hf O O O O O Hf Hf Hf Hf O O O Hf O O O Hf O O O Hf O O O O O Hf Hf O O O O Hf O Hf O O O O O P O O O P O O O O P P O O P O O O Y Y P O O O", "tags": "00101001100001000111111100000101000011100011011011010110011001000110111021122122111211212121211222121211122111121121221122221122221212211212122111111111111111111111111111", "positions_angstrom": [[4.132, 8.754, 5.889], [2.688, 8.373, 5.188], [9.515, 0.061, 13.246], [7.721, 10.191, 6.251], [8.848, 9.054, 13.185], [3.812, 10.216, 6.497], [1.936, 1.716, 6.008], [4.066, 2.903, 10.13], [6.211, 8.106, 13.886], [5.612, 3.394, 6.601], [0.353, 2.418, 8.098], [10.269, 0.332, 6.604], [8.254, 7.881, 8.425], [9.299, 2.889, 10.273], [8.756, 3.938, 7.86], [3.432, 5.638, 8.308], [9.342, 2.672, 8.691], [1.841, 1.554, 10.746], [5.617, 7.236, 11.34], [6.424, 2.557, 10.83], [5.129, 7.704, 12.816], [6.222, 5.016, 10.164], [8.087, 3.406, 12.596], [1.487, 6.488, 10.102], [0.407, 1.832, 6.559], [3.043, 1.366, 8.277], [9.001, 9.326, 8.408], [4.945, 4.82, 6.178], [0.233, 7.231, 5.509], [9.987, 7.726, 11.278], [9.237, 6.753, 5.947], [3.59, 7.946, 9.648], [8.638, 3.799, 6.233], [2.546, 6.866, 8.932], [3.883, 5.871, 6.753], [1.753, 7.31, 6.035], [1.078, 7.547, 11.266], [6.542, 2.88, 12.432], [3.897, 0.073, 10.367], [9.83, 2.774, 5.732], [2.514, 5.866, 5.857], [5.71, 3.415, 8.206], [0.228, 2.682, 12.46], [1.39, 1.51, 12.329], [7.04, 8.724, 6.031], [5.545, 4.237, 12.631], [0.572, 0.135, 12.812], [8.46, 1.379, 8.213], [5.576, 3.514, 9.812], [8.742, 0.988, 12.161], [4.424, 7.41, 6.777], [9.0, 7.55, 12.534], [5.634, 8.903, 5.227], [6.848, 6.378, 10.801], [9.234, 2.532, 11.85], [9.16, 6.843, 7.57], [8.917, 5.226, 5.52], [3.222, 1.508, 9.881], [7.766, 7.203, 9.772], [3.354, 1.25, 6.709], [6.888, 8.104, 7.553], [1.454, 6.921, 12.748], [7.098, 3.296, 5.936], [4.581, 2.198, 6.197], [8.854, 0.055, 7.363], [1.79, 8.967, 11.049], [5.994, 1.811, 13.459], [1.863, 7.658, 7.654], [7.859, 6.482, 12.127], [4.371, 6.284, 13.439], [3.41, 9.091, 10.804], [8.114, 7.74, 5.285], [9.133, 1.543, 24.758], [6.907, 10.45, 20.763], [7.97, 5.025, 21.265], [6.324, 1.54, 24.808], [9.134, 5.045, 24.756], [4.394, 9.34, 18.167], [1.394, 3.292, 22.997], [3.889, 8.541, 24.759], [5.283, 9.074, 20.522], [9.878, 5.211, 19.672], [1.789, 6.448, 16.718], [10.428, 10.29, 24.385], [8.073, 3.611, 18.779], [4.078, 3.107, 20.665], [3.884, 1.548, 24.754], [5.657, 4.024, 20.044], [7.761, 1.542, 23.285], [5.24, 1.146, 20.481], [3.925, 6.791, 22.8], [8.604, 0.801, 17.132], [9.14, 8.543, 24.759], [7.48, 6.752, 19.153], [0.917, 3.921, 17.5], [3.881, 5.045, 24.76], [6.323, 5.041, 24.81], [3.919, 3.298, 22.799], [6.556, 4.89, 18.541], [5.178, 6.792, 24.385], [6.037, 8.121, 18.945], [2.513, 5.043, 23.283], [9.022, 3.355, 20.572], [8.899, 6.764, 20.668], [3.382, 6.695, 20.447], [6.644, 3.292, 22.996], [10.431, 6.792, 24.381], [2.03, 0.025, 19.174], [7.936, 1.608, 21.114], [9.938, 9.569, 18.388], [0.074, 2.44, 19.759], [9.17, 3.291, 22.802], [9.609, 4.733, 17.679], [1.421, 2.217, 18.372], [7.761, 5.042, 23.285], [3.597, 10.411, 20.513], [9.173, 10.29, 22.801], [1.074, 5.042, 24.806], [4.909, 6.496, 19.225], [1.087, 8.733, 19.33], [1.074, 1.541, 24.812], [6.33, 8.543, 24.811], [6.647, 10.291, 22.993], [5.174, 3.292, 24.383], [3.155, 2.85, 18.979], [3.234, 7.905, 16.433], [6.649, 6.793, 22.998], [5.181, 10.29, 24.383], [1.397, 10.292, 22.997], [3.924, 10.289, 22.802], [7.765, 8.594, 21.14], [9.174, 6.793, 22.799], [3.54, 2.486, 16.316], [2.516, 8.543, 23.285], [2.51, 1.542, 23.286], [2.752, 1.539, 21.26], [2.903, 4.928, 21.08], [1.4, 6.794, 22.991], [10.468, 7.965, 20.632], [10.424, 3.291, 24.385], [9.705, 6.721, 13.81], [7.766, 8.542, 23.286], [1.081, 8.54, 24.808], [2.621, 8.568, 20.987], [9.236, 2.954, 16.094], [1.046, 7.896, 15.111], [1.25, 5.51, 14.836], [4.41, 8.816, 16.708], [5.46, 3.983, 17.048], [6.422, 5.401, 14.66], [2.656, 1.648, 13.266], [4.104, 3.888, 16.381], [3.258, 5.042, 16.828], [10.435, 6.525, 17.275], [2.164, 7.091, 18.817], [4.02, 8.794, 12.314], [8.623, 9.832, 17.701], [0.774, 6.773, 14.152], [4.291, 4.101, 14.743], [8.315, 8.862, 16.612], [5.208, 5.061, 13.891], [7.433, 9.869, 18.745], [4.536, 9.916, 15.685], [9.379, 0.722, 14.771], [7.456, 7.144, 15.509], [4.24, 1.268, 14.544], [9.645, 1.523, 16.107], [5.729, 7.919, 16.815], [0.53, 1.223, 16.654], [7.842, 5.52, 16.926]]}, "structure_after_r2SCAN": {"cell_angstrom": [10.5, 10.5, 30.0], "elements": "Si O Si O O O O O O Si O O Si O O O Si O O O Si O O O Si O O O O O Si O Si Si Si Si Si Si O O O O O Si Si O O O Si O O Si O Si Si O O Si O Si O O O O Si O O O O O Si O O Hf O O O O O O O O Hf Hf O Hf O O Hf O O O O O O O O O Hf Hf Hf Hf Hf Hf Hf O Hf O O O O O Hf Hf Hf Hf O O O Hf O O O Hf O O O Hf O O O O O Hf Hf O O O O Hf O Hf O O O O O P O O O P O O O O P P O O P O O O Y Y P O O O", "tags": "00101001100001000111111100000101000011100011011011010110011001000110111021122122111211212121211222121211122111121121221122221122221212211212122111111111111111111111111111", "positions_angstrom": [[4.132, 8.754, 5.889], [2.688, 8.373, 5.188], [9.285, -0.085, 12.967], [7.721, 10.191, 6.251], [8.604, 8.947, 12.857], [3.812, 10.216, 6.497], [1.936, 1.716, 6.008], [3.989, 2.895, 10.117], [6.089, 7.893, 13.751], [5.612, 3.394, 6.601], [0.353, 2.418, 8.098], [10.269, 0.332, 6.604], [8.254, 7.881, 8.425], [9.276, 2.944, 10.26], [8.756, 3.938, 7.86], [3.432, 5.638, 8.308], [9.342, 2.672, 8.691], [1.7, 1.524, 10.654], [5.617, 7.256, 11.158], [6.371, 2.378, 10.684], [5.047, 7.537, 12.644], [6.168, 4.92, 10.198], [7.919, 3.185, 12.564], [1.578, 6.431, 10.154], [0.407, 1.832, 6.559], [3.043, 1.366, 8.277], [9.001, 9.326, 8.408], [4.945, 4.82, 6.178], [0.233, 7.231, 5.509], [9.981, 7.518, 11.212], [9.237, 6.753, 5.947], [3.579, 7.99, 9.583], [8.638, 3.799, 6.233], [2.546, 6.866, 8.932], [3.883, 5.871, 6.753], [1.753, 7.31, 6.035], [1.072, 7.456, 11.321], [6.408, 2.57, 12.312], [3.807, 0.089, 10.399], [9.83, 2.774, 5.732], [2.514, 5.866, 5.857], [5.71, 3.415, 8.206], [0.101, 2.491, 12.466], [1.248, 1.308, 12.236], [7.04, 8.724, 6.031], [5.294, 3.834, 12.486], [0.362, -0.049, 12.632], [8.46, 1.379, 8.213], [5.521, 3.44, 9.801], [8.623, 0.873, 11.841], [4.424, 7.41, 6.777], [8.926, 7.42, 12.418], [5.634, 8.903, 5.227], [6.82, 6.3, 10.724], [9.124, 2.432, 11.783], [9.16, 6.843, 7.57], [8.917, 5.226, 5.52], [3.132, 1.512, 9.881], [7.777, 7.123, 9.73], [3.354, 1.25, 6.709], [6.888, 8.104, 7.553], [1.38, 6.951, 12.845], [7.098, 3.296, 5.936], [4.581, 2.198, 6.197], [8.854, 0.055, 7.363], [1.746, 8.892, 11.041], [5.897, 1.378, 13.202], [1.863, 7.658, 7.654], [7.807, 6.313, 12.055], [4.257, 6.066, 13.01], [3.343, 9.086, 10.756], [8.114, 7.74, 5.285], [8.59, 1.112, 24.365], [6.363, 10.056, 20.391], [7.388, 4.601, 20.848], [5.782, 1.11, 24.416], [8.591, 4.614, 24.363], [3.943, 8.59, 17.748], [0.852, 2.861, 22.604], [3.347, 8.111, 24.366], [4.745, 8.678, 20.106], [9.503, 4.729, 19.512], [1.645, 5.437, 16.773], [9.886, 9.859, 23.992], [7.711, 3.25, 18.43], [3.626, 2.624, 20.245], [3.342, 1.117, 24.361], [5.156, 3.432, 19.41], [7.219, 1.112, 22.893], [4.699, 0.713, 20.238], [3.383, 6.36, 22.407], [8.218, 0.545, 16.839], [8.597, 8.113, 24.366], [7.197, 6.354, 18.697], [0.701, 3.577, 17.285], [3.339, 4.615, 24.367], [5.78, 4.61, 24.417], [3.376, 2.868, 22.407], [6.192, 4.494, 18.134], [4.636, 6.361, 23.992], [5.68, 7.685, 18.637], [1.97, 4.612, 22.891], [8.536, 2.926, 20.252], [8.438, 6.33, 20.302], [3.107, 6.284, 20.198], [6.102, 2.862, 22.603], [9.888, 6.361, 23.988], [1.502, -0.544, 18.712], [7.409, 1.198, 20.733], [9.469, 9.209, 18.036], [-0.424, 1.998, 19.388], [8.628, 2.86, 22.409], [9.312, 4.35, 17.485], [0.986, 1.552, 18.15], [7.218, 4.612, 22.892], [3.01, 9.948, 20.132], [8.63, 9.86, 22.408], [0.532, 4.612, 24.414], [4.695, 6.006, 19.056], [0.607, 8.045, 18.695], [0.531, 1.11, 24.42], [5.788, 8.113, 24.418], [6.105, 9.86, 22.6], [4.631, 2.862, 23.99], [2.783, 2.068, 18.575], [3.11, 6.812, 16.111], [6.106, 6.363, 22.606], [4.638, 9.86, 23.991], [0.855, 9.862, 22.604], [3.381, 9.858, 22.409], [7.188, 8.132, 20.706], [8.631, 6.363, 22.406], [3.849, 1.888, 15.648], [1.974, 8.113, 22.892], [1.968, 1.112, 22.893], [2.16, 1.09, 20.852], [2.523, 4.492, 20.673], [0.858, 6.363, 22.598], [10.033, 7.48, 20.104], [9.882, 2.86, 23.992], [9.573, 6.75, 13.8], [7.223, 8.112, 22.894], [0.538, 8.11, 24.415], [2.125, 8.11, 20.614], [8.98, 2.703, 15.904], [0.838, 8.016, 15.139], [0.994, 5.502, 14.833], [4.049, 7.956, 16.346], [5.533, 3.568, 16.445], [6.218, 5.131, 14.347], [2.568, 1.244, 13.098], [4.128, 3.323, 15.945], [3.19, 4.077, 16.84], [10.33, 6.186, 17.275], [1.986, 6.477, 18.551], [3.996, 8.756, 12.258], [8.182, 9.541, 17.345], [0.643, 6.852, 14.254], [3.923, 4.122, 14.53], [7.875, 8.666, 16.182], [4.973, 4.827, 13.619], [6.966, 9.544, 18.358], [4.014, 9.006, 15.264], [9.003, 0.562, 14.465], [7.315, 6.768, 15.24], [4.193, 0.371, 14.06], [9.279, 1.248, 15.839], [5.486, 7.297, 16.545], [0.16, 0.868, 16.343], [7.726, 5.156, 16.592]]}, "notes_on_the_results": {"note": "This is one small cell. Its step scatters from cell to cell by 0.6 to 1.2 V, depending on the layer, so only the mean of many is a prediction. A state's shares are as the DFT code divides it among the atoms, and another division would give other shares. In 26 of the 114 cells in the mean, cutting 3 bonds or fewer would part the two films. The other 88 have a mean shift of −0.44 ± 0.13 V."}, "run_times": ["melt and quench of 2 cells with the learned potential PET-MAD, 64 runs (170 atoms): 2,610 to 5,539 s each on 4 vCPUs (AMD EPYC, Intel Xeon).", "r²SCAN relaxation, 128 runs (170 atoms): 126 to 662 s each on 16 vCPUs (AMD EPYC, Intel Xeon).", "HSE06 single point, 3 runs (170 atoms): 481 to 887 s each on 16 vCPUs (AMD EPYC, Intel Xeon)."]}